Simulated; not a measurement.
{"formula": "SrS2", "space_group": "I4/mcm", "property": "spin–orbit splittings at the band edges", "method": {"name": "r²SCAN with spin–orbit coupling", "program": "our DFT code", "known_error": "In our tests on 11 semiconductors with no atom heavier than tellurium, r²SCAN's split-off energies were typically 5% under the measured ones (in Carrier and Wei, arXiv:cond-mat/0403409), while its gaps are usually too narrow, and its spin splittings have had only one test against measurement (Sakano et al., arXiv:1205.3005)."}, "notes": ["The bands, and so the gap, were made self-consistent with spin–orbit coupling, with no atom moved.", "The crystal has an inversion, which with time reversal keeps every level twofold, so no band's spins are split.", "Coordinates of k are in the reciprocal axes of the conventional cell.", "The remaining notes are on the crystal's structure and ground state.", "The measured crystal that matches it was made under high pressure, and may be only metastable at normal pressure.", "The gap in r²SCAN is typically 20 to 30% too narrow, by our tests."], "caution": "The crystal's structure or ground state is in some doubt; see the notes after the results.", "values": {"r²SCAN_gap_without_the_coupling_eV": 1.67, "r²SCAN_gap_with_the_coupling_eV": 1.67, "valence_top_at": "zone-boundary point k = (0, 0, 1)", "conduction_bottom_at": "near k = (0.27, 0.27, 0)", "valence_spin_splitting_meV": 0, "valence_spin_splitting_coefficient_α_eV_Å": 0, "conduction_spin_splitting_meV": 0, "conduction_spin_splitting_coefficient_α_eV_Å": 0}, "measured": ["Measured on SrS2 (C2/c): band gap 2.47 eV (nanostructure, diffuse reflectance)."], "structure": {"cell": {"a": 6.128, "c": 7.682}, "sites": [["Sr", "4a", 0, 0, 0.25], ["S", "8h", 0.1219, 0.6219, 0]], "relaxed_in": "r²SCAN", "starting_structure": "a measured one from the Crystallography Open Database"}, "ground_state": {"method": "r²SCAN", "program": "our DFT code", "energy_above_hull_meV_per_atom": 22, "magnetic_order": "none"}, "notes_on_the_results": {"notes": ["Without the coupling, neither edge is a threefold level that lies clear of the other bands, so no split-off energy is given.", "The remaining notes are on the crystal's structure and ground state.", "Only estimates put some other structures of this formula higher, so one may still be lower. They rest partly on a stored DFT result in ABINIT's r²SCAN, shifted by a fit to the scale of our DFT code's r²SCAN, and partly on a structure that a learned potential relaxed, and DFT didn't."]}, "run_times": {"this_property": ["Our DFT code, r²SCAN+SOC single point with band energies (6 atoms, 75 k-points, with a search for the band edges): 14 s on 16 vCPUs (AMD EPYC)."]}}